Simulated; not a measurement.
{"formula": "Mn4OF6", "space_group": "P4_2/nmc", "property": "electronic permittivity and Born charges", "method": {"name": "HSE06 perturbation theory, with the ions held, on the structure from r²SCAN+U (U = 1.7 eV on Mn), in its magnetic order and averaged over that order's domains", "program": "dft", "known_error": "In our tests of HSE06 on 15 magnetic insulators, beside four in which it gave no value or didn't finish, the electronic permittivity was typically 6% from the measured one, and no crystal's mean error was much over 10%, except in two compounds of Eu, whose values were 20 and 51% too high."}, "notes": ["The indices and the reflectance, at normal incidence, hold well below the gap and above the vibrations, and the polarisability is by Clausius and Mossotti's relation. A single permittivity is a mean over directions, and the single index and the reflectance follow from the mean electronic permittivity. The principal indices are listed lowest first, and the birefringence is their spread.", "Tensors have x along a and y in the plane of a and b, and a Born tensor is that of the atom at its site's listed position, with a row for each direction of the field. An element's sites are numbered in the structure's order.", "The structure's stability wasn't tested in HSE06.", "The remaining notes are on the crystal's structure and ground state.", "In our tests on five chlorides and bromides, the gap in r²SCAN with a U was up to 1.5 eV too narrow. We have tested no fluoride, whose gap may be several eV too narrow.", "r²SCAN+U can choose the wrong magnetic order, or give one to a crystal that really has none."], "caution": "The crystal's structure or ground state is in some doubt; see the notes after the results.", "values": {"electronic_permittivity": 2.65, "refractive_index": 1.63, "principal_refractive_indices": [1.62, 1.633, 1.633], "birefringence": 0.013, "reflectance_below_the_gap": 0.057, "electronic_polarisability_Å3_per_formula_unit": 11.2, "electronic_permittivity_tensor": [[2.67, 0, 0], [0, 2.67, 0], [0, 0, 2.63]], "born_charges_e": [{"site": "Mn", "mean": 2.36, "tensor": [[2.33, 0, 0], [0, 2.4, -0.24], [0, -0.21, 2.34]]}, {"site": "O", "mean": -1.83, "tensor": [[-1.97, 0, 0], [0, -1.97, 0], [0, 0, -1.56]]}, {"site": "F1", "mean": -1.25, "tensor": [[-1.32, 0, 0], [0, -1.2, 0], [0, 0, -1.23]]}, {"site": "F2", "mean": -1.27, "tensor": [[-1.24, 0.07, 0.14], [0.07, -1.24, 0.14], [0.12, 0.12, -1.33]]}]}, "structure": {"origin_choice": 2, "cell": {"a": 7.169, "c": 5.151}, "sites": [["Mn", "8g", 0.25, 0.0003, 0.0557], ["O", "2a", 0.75, 0.25, 0.75], ["F", "4d", 0.25, 0.25, 0.3325], ["F", "8f", 0.5409, 0.4591, 0.25]], "relaxed_in": "r²SCAN+U (U = 1.7 eV on Mn)", "starting_structure": "a calculated one from the Materials Project"}, "ground_state": {"method": "r²SCAN+U", "program": "dft", "energy_above_hull_meV_per_atom": 4, "magnetic_order": "antiferromagnetic"}, "notes_on_the_results": {"notes": ["The remaining notes are on the crystal's structure and ground state.", "Learned potentials relaxed some other structures of this formula and put them higher, and DFT didn't calculate them, so one may still be lower.", "In its magnetic order, a distortion shifts atoms by up to 0.02 Å, which is averaged out in the structure that is given."]}, "run_times": {"this_property": ["HSE06 single point (22 atoms, 8 k-points, spin-polarised): 61 s on 16 vCPUs (Intel Xeon).", "HSE06 DFPT permittivity and Born charges with their ground state (22 atoms, 8 k-points, further k-points of its own for the field's response, spin-polarised): 5.6 min on 16 vCPUs (AMD EPYC).", "Together these used 1.8 vCPU-hours."]}}